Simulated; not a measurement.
{"conductor": "TiN (rock salt)", "boundary": "Σ11 (441)/(-2-25)[1-10] asymmetric tilt boundary", "disorientation_deg": 50.5, "series": ["The resistance of grain boundaries in TiN (rock salt): the misorientation of the (113) twin, on other planes through [1-10]", "The resistance of the Σ11 (441)/(-2-25)[1-10] asymmetric tilt boundary in cubic conductors"], "method": "Landauer transmission at zero bias between two semi-infinite perfect crystals, from plane-wave PAW DFT in our DFT code, in r²SCAN, PBEsol and LAK (the meta-GGA of Lebeda, Aschebrock and Kümmel), all on one structure. The junction's potential comes from a slab of 274 atoms, with about 15 Å or more of each crystal, k-points that span 57 Å or more, Fermi–Dirac occupations at 300 K and no search for lower electronic states. Each crystal's potential comes from a bulk run of its own. The plane waves fade out smoothly around 510 eV in r²SCAN, 480 eV in PBEsol and 570 eV in LAK. The conductance per area, G, is averaged over the electrons' energies at 300 K, with the atoms at rest, and is summed over 180 inequivalent k-points in r²SCAN, which the program refined. With G₁ and G₂ the perfect crystals' ballistic conductances, the specific resistance is 1/G − (1/G₁ + 1/G₂)/2, a formula that takes the arriving electrons' directions to be randomised. 1 fΩ m² is 10⁻¹⁵ Ω m². In r²SCAN, PBEsol and LAK we left out the program's second self-consistent run, at 300 K and on refined k-points.", "structure_found_by": "The clean boundary is flat, ordered and at 0 K. 912 trials on interatomic potentials, ranked by the learned potential PET-MAD, proposed its forms, at the crystal's own composition. r²SCAN relaxed the best in a periodic bicrystal, whose boundaries are about 15 Å apart, and this is the lowest that ended soundly, or the simplest that ties with it. It was then set between two perfect crystals at r²SCAN's lattice, which were held at the offset of that bicrystal's grains, and r²SCAN relaxed the 21 Å between them again, in a slab with about 7 Å or more of each.", "tests": "On 15 ordered grain boundaries in 11 conductors, 25 Å of each crystal in the slab changed the resistance by at most 0.5%. Relaxing a region about 10 Å thicker around each of those boundaries changed its resistance by at most 2%. As a second code, SIESTA with TBtrans repeated 200 of our smaller ordered boundaries in PBEsol, on the same structures and by the same formula. Of those, 95 had a guest, and 183 were drawn at random. It gave no result on 2 more. Our DFT code's whole resistance differed from SIESTA's by a median 1.3%, and by at most 20%.", "lab_check": "We found no usable measurement of the resistance of a boundary or fault in such a compound. On elemental metals' clean boundaries this method missed its lab check, as in earlier studies, since real polycrystals resisted up to several times as much.", "doubts": ["Some of these results are doubtful; see the notes after them."], "results": {"r²SCAN": {"specific_resistance_fOhm_m2": 1.86, "conductance_per_fOhm_m2": 0.377, "perfect_crystal's_ballistic_conductance_per_fOhm_m2": {"lower grain": 1.28, "upper grain": 1.26}, "percent_of_channels_reflected": {"lower grain": 70.5, "upper grain": 70.0}, "percent_that_must_reflect_for_want_of_a_channel_at_the_same_wavevector_of_this_cell": {"lower grain": 11.0, "upper grain": 9.0}, "program's_estimate_of_the_k_sum's_error_in_the_conductance_percent": 0.6}, "PBEsol": {"specific_resistance_fOhm_m2": 1.79, "conductance_per_fOhm_m2": 0.3881, "perfect_crystal's_ballistic_conductance_per_fOhm_m2": {"lower grain": 1.28, "upper grain": 1.26}, "percent_of_channels_reflected": {"lower grain": 69.6, "upper grain": 69.1}, "percent_that_must_reflect_for_want_of_a_channel_at_the_same_wavevector_of_this_cell": {"lower grain": 11.0, "upper grain": 9.0}, "program's_estimate_of_the_k_sum's_error_in_the_conductance_percent": 0.6}, "LAK": {"specific_resistance_fOhm_m2": 1.89, "conductance_per_fOhm_m2": 0.3735, "perfect_crystal's_ballistic_conductance_per_fOhm_m2": {"lower grain": 1.28, "upper grain": 1.26}, "percent_of_channels_reflected": {"lower grain": 70.9, "upper grain": 70.4}, "percent_that_must_reflect_for_want_of_a_channel_at_the_same_wavevector_of_this_cell": {"lower grain": 11.0, "upper grain": 9.0}, "program's_estimate_of_the_k_sum's_error_in_the_conductance_percent": 0.5}}, "range_across_methods_as_percent_of_their_mean": 5.6, "resistivity_that_one_such_boundary_across_a_line_every_10_nm_would_add_uOhm_cm": {"r²SCAN": 18.6, "PBEsol": 17.9, "LAK": 18.9}, "copper_calculated_likewise": {"boundary": "Σ5 (210)[001] symmetric tilt boundary", "specific_resistance_fOhm_m2": {"r²SCAN": 0.142, "PBEsol": 0.14, "LAK": 0.146}, "this_boundary's_over_that": {"r²SCAN": 13, "PBEsol": 13, "LAK": 13}}, "the_boundary": {"about": "In r²SCAN, for the clean boundary in the periodic bicrystal. A bond joins unlike atoms within 2.64 Å. An atom is disturbed if its neighbours lie, as a root mean square, over a tenth of the shortest bond from their places in either grain.", "lattice_constants_A": [4.232, 4.232, 4.232], "energy_J_m2": 2.513, "excess_volume_A3_per_A2": 0.57, "repeat's_area_A2": 51.4, "the_boundary's_plane_is": "no mirror or glide plane", "disturbed_atoms_per_nm2": 58.3, "net_bonds_missing_per_nm2": 19.4, "shortest_distances_A": {"bicrystal": {"N–N": 2.53, "N–Ti": 1.9, "Ti–Ti": 2.73}, "bulk": {"N–N": 2.99, "N–Ti": 2.12, "Ti–Ti": 2.99}}}, "its_electrons": {"method": "r²SCAN", "percent_reflected_at_0.15_eV_below_the_Fermi_level_at_it_and_0.15_eV_above": [70, 70, 70], "least_and_most_Bader_charge_e": {"between_the_crystals": {"N": [-1.89, -1.59], "Ti": [1.26, 2.0]}, "in_the_lower_crystal": {"N": -1.83, "Ti": 1.84}}}, "structure": {"repeat_in_the_plane_A": [[2.9926, 0.0, 0.0], [0.0, 17.1912, 0.0]], "lower_crystal": {"fills_the_heights_below_A": 4.301, "vectors_A": [[-2.9926, 0.0, 0.0], [0.0, -17.1912, 0.0], [1.4963, 6.5118, 0.3684]], "atoms_A": [["Ti", 1.496, 1.563, 4.117], ["N", 1.496, 0.0, 7.432]]}, "atoms_between_A": [["N", 1.496, 16.665, 4.485], ["Ti", 0.0, 8.077, 4.502], ["N", 0.0, 5.993, 4.849], ["Ti", 1.496, 14.58, 4.853], ["N", 1.496, 12.501, 5.217], ["Ti", 0.0, 3.909, 5.211], ["N", 0.0, 1.819, 5.574], ["Ti", 1.496, 10.419, 5.581], ["N", 1.496, 8.337, 5.964], ["Ti", 0.0, 16.925, 5.96], ["N", 0.0, 14.844, 6.331], ["Ti", 1.496, 6.252, 6.319], ["N", 1.496, 4.17, 6.683], ["Ti", 0.0, 12.761, 6.694], ["N", 0.0, 10.674, 7.064], ["Ti", 1.496, 2.079, 7.031], ["N", 1.496, -0.007, 7.429], ["Ti", 0.0, 8.585, 7.429], ["N", 0.0, 6.518, 7.813], ["Ti", 1.496, 15.1, 7.798], ["Ti", 0.0, 4.449, 8.138], ["N", 1.496, 13.023, 8.167], ["N", 0.0, 2.338, 8.494], ["Ti", 1.496, 10.94, 8.545], ["Ti", 0.0, 0.237, 8.897], ["N", 1.496, 8.854, 8.919], ["Ti", 1.496, 6.779, 9.315], ["N", 0.0, 15.377, 9.306], ["N", 1.496, 4.692, 9.619], ["Ti", 0.0, 13.306, 9.634], ["Ti", 1.496, 2.591, 9.947], ["N", 0.0, 11.19, 9.998], ["N", 1.496, 0.52, 10.369], ["Ti", 0.0, 9.091, 10.412], ["N", 0.0, 7.019, 10.807], ["Ti", 1.496, 15.672, 10.826], ["Ti", 0.0, 4.961, 11.115], ["N", 1.496, 13.554, 11.109], ["N", 0.0, 2.86, 11.371], ["Ti", 1.496, 11.443, 11.437], ["Ti", 0.0, 0.81, 11.856], ["N", 1.496, 9.362, 11.891], ["Ti", 1.496, 7.267, 12.306], ["N", 0.0, 15.945, 12.311], ["Ti", 0.0, 13.75, 12.594], ["N", 1.496, 5.15, 12.615], ["Ti", 1.496, 3.045, 12.699], ["N", 0.0, 11.727, 12.863], ["Ti", 0.0, 9.631, 13.324], ["N", 1.496, 1.167, 13.363], ["N", 0.0, 7.671, 13.683], ["Ti", 1.496, 16.394, 13.72], ["N", 1.496, 13.899, 14.024], ["Ti", 0.0, 4.973, 14.187], ["Ti", 1.496, 11.782, 14.397], ["N", 0.0, 10.677, 15.171], ["N", 1.496, 5.933, 15.226], ["Ti", 1.496, 2.313, 15.316], ["Ti", 0.0, 14.476, 15.305], ["Ti", 0.0, 7.312, 15.685], ["N", 1.496, 15.851, 15.786], ["N", 0.0, 3.561, 16.048], ["N", 1.496, 8.49, 16.505], ["Ti", 0.0, 17.064, 16.56], ["Ti", 1.496, 4.823, 16.83], ["Ti", 0.0, 9.91, 16.948], ["N", 0.0, 13.53, 16.952], ["N", 1.496, 1.229, 17.14], ["N", 0.0, 6.166, 17.592], ["Ti", 1.496, 14.761, 17.664], ["Ti", 0.0, 2.493, 17.924], ["N", 1.496, 11.06, 17.924], ["Ti", 1.496, 7.463, 18.359], ["N", 0.0, 16.098, 18.358], ["Ti", 0.0, 12.385, 18.552], ["N", 1.496, 3.798, 18.69], ["N", 0.0, 8.757, 19.03], ["Ti", 1.496, 0.216, 19.057], ["Ti", 0.0, 5.108, 19.438], ["N", 1.496, 13.676, 19.425], ["Ti", 1.496, 10.021, 19.767], ["N", 0.0, 1.481, 19.804], ["N", 1.496, 6.405, 20.166], ["Ti", 0.0, 15.008, 20.174], ["N", 0.0, 11.341, 20.486], ["Ti", 1.496, 2.772, 20.526], ["Ti", 0.0, 7.697, 20.896], ["N", 1.496, 16.313, 20.898], ["Ti", 1.496, 12.636, 21.228], ["N", 0.0, 4.06, 21.277], ["N", 1.496, 9.004, 21.63], ["Ti", 0.0, 0.409, 21.654], ["N", 0.0, 13.952, 21.982], ["Ti", 1.496, 5.368, 21.99], ["N", 1.496, 1.721, 22.37], ["Ti", 0.0, 10.31, 22.356], ["N", 0.0, 6.661, 22.747], ["Ti", 1.496, 15.246, 22.746], ["N", 1.496, 11.607, 23.09], ["Ti", 0.0, 3.015, 23.122], ["N", 0.0, 16.558, 23.474], ["Ti", 1.496, 7.972, 23.467], ["N", 1.496, 4.324, 23.841], ["Ti", 0.0, 12.912, 23.816], ["N", 0.0, 9.269, 24.205], ["Ti", 1.496, 0.675, 24.208], ["N", 1.496, 14.208, 24.58], ["Ti", 0.0, 5.613, 24.59], ["N", 0.0, 1.969, 24.955], ["Ti", 1.496, 10.567, 24.94]], "upper_crystal": {"fills_the_heights_above_A": 25.127, "vectors_A": [[2.9926, 0.0, 0.0], [0.0, 17.1912, 0.0], [-1.4963, 4.949, 0.3684]], "atoms_A": [["Ti", 0.0, 0.409, 21.628], ["N", 0.0, -3.238, 21.996]]}}, "notes_on_the_results": {"doubts": ["In the transmission's longer slab r²SCAN leaves a force of 0.26 eV/Å on a relaxed atom."]}, "run_times": ["r²SCAN relaxation between two leads, in our DFT code (186 atoms): 39 s on one H100.", "r²SCAN transmission in our DFT code (274 atoms): 1,817 s on 32 vCPUs (AMD EPYC).", "PBEsol transmission in our DFT code (274 atoms): 2,200 s on 32 vCPUs (Intel Xeon).", "LAK transmission in our DFT code, in which at least one calculation stopped for want of memory (274 atoms): 2,072 s on 32 vCPUs (AMD EPYC 9755).", "LAK transmission in our DFT code (274 atoms): 160 s on one H100."]}